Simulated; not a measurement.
{"formula": "Pt3Cu4Zn", "space_group": "Immm", "property": "plasma frequency and Fermi velocity", "method": {"name": "r²SCAN", "program": "The DFT code and BoltzTraP2 26.3.1", "known_error": "In our tests on 28 metals, its plasma frequencies missed the measured ones by 13% in the median and were mostly too high, most of all in the magnets Fe and FeSn, at 1.7 and 2.6 times the measured."}, "notes": ["BoltzTraP2 interpolated the bands from 2236 irreducible k-points. The sums over the Fermi surface are at 300 K, without spin–orbit coupling. The plasma frequency is Drude's, unscreened. All electrons are taken to have one mean free path λ, which isn't calculated. Correlations that make electrons heavier are left out."], "values": {"plasma_frequency_eV": 5.02, "rms_fermi_velocity_1e5_m_per_s": 6.18, "resistivity_times_mean_free_path_1e-16_ohm_m2": 13.8, "lowest_plasma_frequency_eV": 4.46, "highest_plasma_frequency_eV": 5.68, "resistivity_times_mean_free_path_along_best_axis_1e-16_ohm_m2": 11.7, "resistivity_times_mean_free_path_along_worst_axis_1e-16_ohm_m2": 16.7}, "structure": {"cell": {"a": 3.673, "b": 3.872, "c": 14.854}, "sites": [["Pt", "2a", 0, 0, 0], ["Pt", "4j", 0.5, 0, 0.3689], ["Cu", "4i", 0, 0, 0.249], ["Cu", "4j", 0.5, 0, 0.1322], ["Zn", "2c", 0.5, 0.5, 0]], "relaxed_in": "r²SCAN", "starting_structure": "a calculated one from the Alexandria database"}, "ground_state": {"method": "r²SCAN", "program": "dft", "energy_above_hull_meV_per_atom": 25, "magnetic_order": "none"}, "notes_on_the_results": {"notes": ["The plasma frequency is 5.68 eV along a, 4.82 along c and 4.46 along b, with a root mean square of 5.02. On their own k-mesh, these sums have 0.33 states per eV and atom at the Fermi level.", "The resistivity times λ is 11.7 × 10⁻¹⁶ Ω m² along a, 13.9 along c and 16.7 along b, with a harmonic mean of 13.8."]}, "run_times": {"this_property": ["r²SCAN single point with band energies (8 atoms, 480 k-points, bands at 130 k-points): 22 s on 4 vCPUs (AMD EPYC).", "r²SCAN single point with band energies, 7 runs (8 atoms, 480 k-points): from 13 s (bands at 320 k-points) to 20 s (bands at 1,118 k-points) on 16 vCPUs (AMD EPYC), summing to 1.8 min.", "BoltzTraP2, band interpolation and Boltzmann transport, 4 runs (8 atoms, 5 bands): from 9 s (130 irreducible k-points) to 39 s (2,236 irreducible k-points) on 4 vCPUs (AMD EPYC), summing to 73 s.", "Together these used 35 vCPU-minutes."]}}